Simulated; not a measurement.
{"formula": "LiLuF4", "space_group": "I4_1/a", "property": "lattice thermal conductivity", "of": {"temperature_K": 600}, "method": {"name": "the phonons' Boltzmann equation with three-phonon, four-phonon and isotope scattering, and wave-like tunnelling between branches, on forces from r²SCAN", "program": "The DFT code, phono3py 4.13 and FourPhonon 1.3, with our own scripts for the force constants", "known_error": "In our test of r²SCAN near 300 K on 7 crystals with such strongly damped phonons, it was typically a factor of 1.4 from the measured value, and mostly too low."}, "notes": ["The crystal is taken as perfectly ordered, and any mixing of its elements on one kind of site, as in a solid solution, would usually lower the conductivity, and greatly if their masses differ widely.", "The conductivity is a mean over directions, for the perfect lattice as it is at 0 K, whether or not that survives to this temperature.", "The force constants were fitted to the forces in 118 randomly displaced supercells, with Born charges found by perturbation theory with r²SCAN.", "The strongest bonds set the cubic forces' share, which says little of a loosely held atom.", "The carriers' medians are weighted by the heat that each mode carries, and that of the free path needn't be the product of the other two. These medians follow whichever modes still carry the heat, so more scattering can raise them.", "Branches are counted from the lowest at each wavevector.", "The phonons' mesh has 810 wavevectors, and a listed mode's share of the heat is that of all its equivalent wavevectors together. The modes nearest Γ also stand for the longer waves that the mesh misses, so their shares, and those of the lowest frequencies, depend on the mesh.", "Tunnelling between branches is in the conductivity, and is left out of the shares of the heat and of the medians.", "Wavevectors q are in the reciprocal axes of the conventional cell.", "The remaining notes are on the crystal's structure and ground state.", "r²SCAN puts Lu's filled 4f levels above fluorine's 2p band, so a fluoride's gap can be too narrow in r²SCAN. In our tests two Lu fluorides' gaps lay 1.2 to 1.3 eV under those with Y in place of Lu, against 0.2 to 0.3 in HSE06.", "The gap of a halide in r²SCAN is typically 25 to 35% too narrow, by our tests."], "caution": "Some of these results are doubtful; see the notes after them.", "values": {"conductivity_W_per_m_K": 2.7, "conductivity_by_axis_W_per_m_K": {"a": 2.6, "b": 2.6, "c": 3.0}, "isotopically_pure_conductivity_W_per_m_K": 2.7, "conductivity_in_100_nm_grains_W_per_m_K": 2.2, "conductivity_by_axis_within_one_100_nm_grain_W_per_m_K": {"a": 2.1, "b": 2.1, "c": 2.5}, "frequency_below_which_heat_is_carried_in_100_nm_grains_cm-1": {"50%": 54, "90%": 309}, "percent_of_heat_by_the_lowest_three_branches_in_100_nm_grains": 71, "lattice_thermal_diffusivity_mm2_per_s": 0.79, "isochoric_heat_capacity_MJ_per_m3_K": 3.45, "heat_carriers": {"median_free_path_nm": 17, "median_speed_km_per_s": 2.3, "median_lifetime_ps": 6.9, "percent_of_heat_capacity_that_carries_half_the_heat": 0.65}, "frequency_below_which_heat_is_carried_cm-1": {"50%": 46, "90%": 235}, "percent_of_heat_by_frequency_cm-1": {"0 to 50": 55, "50 to 100": 24, "100 to 150": 8, "150 to 200": 3, "200 to 250": 1, "250 to 300": 2, "300 to 350": 3, "350 to 400": 2, "over 400": 4}, "percent_of_heat_by_branch": {"1": 31, "2": 24, "3": 22, "4": 3, "5": 2, "6": 3, "7 to 36": 15}, "modes_that_carry_the_most_heat": [{"branch": 1, "at": "q = (1/9, 0, 0)", "equivalent_wavevectors": 4, "frequency_cm-1": 13, "speed_km_per_s": 2.7, "lifetime_ps": 52, "percent_of_heat": 5.2}, {"branch": 3, "at": "q = (1/9, 0, 0)", "equivalent_wavevectors": 4, "frequency_cm-1": 34, "speed_km_per_s": 4.5, "lifetime_ps": 14, "percent_of_heat": 3.8}, {"branch": 3, "at": "q = (1/9, 0, 1/5)", "equivalent_wavevectors": 8, "frequency_cm-1": 47, "speed_km_per_s": 4.6, "lifetime_ps": 7.7, "percent_of_heat": 3.6}, {"branch": 2, "at": "q = (1/9, 0, 0)", "equivalent_wavevectors": 4, "frequency_cm-1": 19, "speed_km_per_s": 2.6, "lifetime_ps": 38, "percent_of_heat": 3.4}, {"branch": 2, "at": "q = (1/9, 0, 1/5)", "equivalent_wavevectors": 8, "frequency_cm-1": 26, "speed_km_per_s": 2.6, "lifetime_ps": 22, "percent_of_heat": 3.3}, {"branch": 1, "at": "q = (1/9, 0, 1/5)", "equivalent_wavevectors": 8, "frequency_cm-1": 20, "speed_km_per_s": 2.3, "lifetime_ps": 26, "percent_of_heat": 3.1}, {"branch": 3, "at": "q = (0, 0, 1/5)", "equivalent_wavevectors": 2, "frequency_cm-1": 34, "speed_km_per_s": 5.3, "lifetime_ps": 18, "percent_of_heat": 2.9}, {"branch": 1, "at": "q = (1/9, 1/9, 0)", "equivalent_wavevectors": 4, "frequency_cm-1": 24, "speed_km_per_s": 3.0, "lifetime_ps": 23, "percent_of_heat": 2.4}], "heat_capacity_weighted_anharmonic_linewidth_percent_of_frequency": 5.5, "cubic_forces_at_classical_thermal_displacements_percent_of_harmonic": 27, "four_phonon_percent_of_heat_carrying_phonons_scattering": 12, "tunnelling_percent_of_conductivity": 22}, "structure": {"origin_choice": 2, "cell": {"a": 5.11, "c": 10.511}, "sites": [["Li", "4a", 0, 0.25, 0.125], ["Lu", "4b", 0, 0.25, 0.625], ["F", "16f", 0.1665, 0.033, 0.7942]], "relaxed_in": "r²SCAN", "starting_structure": "a calculated one from the Materials Project"}, "ground_state": {"method": "r²SCAN", "program": "dft", "energy_above_hull_meV_per_atom": 0, "magnetic_order": "none"}, "notes_on_the_results": {"notes": ["The conductivity would be 12% higher without four-phonon scattering, and unchanged in the relaxation-time approximation.", "Our own correction for the longest sound waves, which phono3py's mesh samples poorly, gives 12% of the conductivity.", "The grains' walls are taken to scatter every phonon. The conductivity in grains includes 0.61 W/(m K) of tunnelling, which was calculated again with the walls' scattering added to the modes' widths. The values by axis within one grain include tunnelling.", "Tunnelling isn't calculated again for the mean values without four-phonon scattering and with one isotope of each element, but is held at 0.61 W/(m K).", "By the fitted force constants, the lowest optical mode at Γ is 129 cm⁻¹, moving the atoms mostly perpendicular to c, with 84% of its kinetic energy on Lu and 15% on F; and the lowest mode of the waves that double the cell, at q = (1/2, 0, 1/2), is 53 cm⁻¹, moving the atoms mostly perpendicular to c, with 68% of its kinetic energy on Lu and 30% on F. A mode can be low because its atoms are heavy, so these shares needn't show which atom is held most loosely.", "At 600 K its phonons are strongly damped. Heat then also shifts their frequencies, which is left out, and can change the value by a third or more.", "A separate calculation of its harmonic spectrum, by frozen waves, found no imaginary mode at its own wavevectors.", "The remaining notes are on the crystal's structure and ground state.", "The crystal's relaxation began in space group C2/c with 12 atoms in the primitive cell, and ended within 0.03 Å of the higher symmetry of space group I4_1/a."]}, "run_times": {"this_property": ["Drawing of randomly displaced supercells: 1 s on 4 vCPUs (AMD EPYC).", "r²SCAN single point, 24 runs (60 atoms): from 8 s (2×2×2 k-mesh) to 14 s (12 k-points) on 16 vCPUs (AMD EPYC), summing to 4.0 min.", "r²SCAN single point, 98 runs: from 12 s (36 atoms, 6 k-points) to 28 s (60 atoms, 6 k-points) on 4 vCPUs (AMD EPYC), summing to 32 min.", "r²SCAN DFPT permittivity and Born charges with their ground state (12 atoms, 75 k-points, further k-points of its own for the field's response): 8 s on 16 vCPUs (AMD EPYC).", "phono3py and FourPhonon, phonon Boltzmann transport with three-phonon scattering and randomly sampled four-phonon processes, after a fit of force constants to given forces (12 atoms, 810 three-phonon q-points): 5.5 min on 16 vCPUs (AMD EPYC).", "Together these used 4.7 vCPU-hours."]}}